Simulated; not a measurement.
{"formula": "Y3MgPd3", "space_group": "Cmcm", "property": "plasma frequency and Fermi velocity", "method": {"name": "r²SCAN", "program": "The DFT code and BoltzTraP2 26.3.1", "known_error": "In our tests on 28 metals, its plasma frequencies missed the measured ones by 13% in the median and were mostly too high, most of all in the magnets Fe and FeSn, at 1.7 and 2.6 times the measured."}, "notes": ["BoltzTraP2 interpolated the bands from 836 irreducible k-points. The sums over the Fermi surface are at 300 K, without spin–orbit coupling. The plasma frequency is Drude's, unscreened. All electrons are taken to have one mean free path λ, which isn't calculated. Correlations that make electrons heavier are left out."], "values": {"plasma_frequency_eV": 3.34, "rms_fermi_velocity_1e5_m_per_s": 3.93, "resistivity_times_mean_free_path_1e-16_ohm_m2": 18.7, "lowest_plasma_frequency_eV": 2.11, "highest_plasma_frequency_eV": 4.53, "resistivity_times_mean_free_path_along_best_axis_1e-16_ohm_m2": 11.0, "resistivity_times_mean_free_path_along_worst_axis_1e-16_ohm_m2": 41.1}, "structure": {"cell": {"a": 4.204, "b": 10.473, "c": 14.101}, "sites": [["Y", "4c", 0, 0.0318, 0.25], ["Y", "8f", 0, 0.3039, 0.1068], ["Mg", "4a", 0, 0, 0], ["Pd", "4c", 0, 0.7563, 0.25], ["Pd", "8f", 0, 0.4064, 0.593]], "relaxed_in": "r²SCAN", "starting_structure": "a calculated one from the Alexandria database"}, "ground_state": {"method": "r²SCAN", "program": "dft", "energy_above_hull_meV_per_atom": 41, "magnetic_order": "none"}, "notes_on_the_results": {"notes": ["The plasma frequency is 4.53 eV along a, 2.93 along c and 2.11 along b, with a root mean square of 3.34. On their own k-mesh, these sums have 0.61 states per eV and atom at the Fermi level.", "The resistivity times λ is 11.0 × 10⁻¹⁶ Ω m² along a, 22.1 along c and 41.1 along b, with a harmonic mean of 18.7."]}, "run_times": {"this_property": ["r²SCAN single point with band energies, 7 runs (14 atoms, 160 k-points): from 13 s (bands at 60 k-points) to 54 s (bands at 836 k-points) on 16 vCPUs (AMD EPYC), summing to 3.6 min.", "BoltzTraP2, band interpolation and Boltzmann transport, 4 runs (14 atoms, 12 bands): from 4 s (350 irreducible k-points) to 8 s (836 irreducible k-points) on 4 vCPUs (Intel Xeon), summing to 22 s.", "Together these used 60 vCPU-minutes."]}}